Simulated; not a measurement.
{"formula": "C2H8Br2N2Zn", "space_group": "Ima2", "property": "effective masses", "method": {"name": "r²SCAN+rVV10 without spin–orbit coupling or phonons, as the bare bands' conductivity masses, averaged over each edge's carriers at 300 K", "program": "The DFT code and BoltzTraP2 26.3.1", "known_error": "We have no test on bands as narrow as its holes', whose masses depend strongly on the functional, and whose real carriers often hop as small polarons, while in our tests the electrons' masses of 12 semiconductors were 8% off HSE06's."}, "notes": ["A carrier's mass is the harmonic mean over directions.", "The distance to the next band is the least at one k-point, among the states within 0.1 eV of the edge.", "Values are capped at 50 mₑ. A heavier mass is only rough, and the interpolation's noise can make it far too light.", "Coordinates of k are in the reciprocal axes of the conventional cell.", "The remaining notes are on the crystal's structure and ground state.", "The gap in r²SCAN+rVV10 is typically 20 to 30% too narrow, by our tests."], "values": {"electron_mass_mₑ": 0.95, "electron_masses_by_direction_mₑ": {"along c": 0.71, "along a": 0.81, "along b": 2.0}, "electron_density_of_states_mass_mₑ": 1.5, "effective_density_of_conduction_states_at_300_K_per_cm3": 4.7e+19, "conduction_bottom_at": "near k = (0, 0.26, 0)", "distance_to_the_next_conduction_band_eV": 0.59, "hole_mass_mₑ": 5.6, "hole_masses_by_direction_mₑ": {"along c": 2.4, "along b": 8.2, "along a": "over 50"}, "hole_density_of_states_mass_mₑ": 8.0, "effective_density_of_valence_states_at_300_K_per_cm3": 5.7e+20, "valence_top_at": "Γ", "distance_to_the_next_valence_band_eV": 0.0}, "structure": {"cell": {"a": 19.025, "b": 7.13, "c": 9.848}, "sites": [["N", "8c", 0.0787, 0.1131, 0], ["N", "8c", 0.1678, 0.5864, 0.0394], ["H", "8c", 0.0438, 0.1081, 0.4896], ["H", "8c", 0.0663, 0.0953, 0.1001], ["H", "8c", 0.1077, 0.169, 0.3681], ["H", "8c", 0.1244, 0.0406, 0.9834], ["H", "8c", 0.1244, 0.6662, 0.0583], ["H", "8c", 0.1347, 0.1232, 0.6731], ["H", "8c", 0.1803, 0.6023, 0.939], ["H", "8c", 0.1974, 0.1965, 0.5535], ["Zn", "4a", 0, 0, 0.8855], ["Zn", "4b", 0.25, 0.68, 0.1544], ["C", "8c", 0.0926, 0.1854, 0.4745], ["C", "8c", 0.1502, 0.1117, 0.5665], ["Br", "4b", 0.25, -0.0048, 0.8642], ["Br", "4b", 0.25, 0.5027, 0.7292], ["Br", "8c", 0.046, 0.753, 0.2526]], "relaxed_in": "r²SCAN+rVV10", "starting_structure": "a measured one from the Crystallography Open Database"}, "ground_state": {"method": "r²SCAN+rVV10", "program": "dft", "energy_above_hull_meV_per_atom": 73, "magnetic_order": "none"}, "notes_on_the_results": {"notes": ["Holes, whose edge lies at Γ: 2.44 mₑ along c, 8.15 along b and over 4100 along a, with a harmonic mean of 5.63. Their density-of-states mass, with all bands and valleys, is 7.98 mₑ. At the edge's own wavevector, the next band lies 0.09 eV lower. Among the states within 0.1 eV of the edge, that vertical distance falls to zero."]}, "run_times": {"this_property": ["r²SCAN+rVV10 single point with band energies, 6 runs (60 atoms, 16 k-points): from 13 s (bands at 2 k-points) to 4.0 min (bands at 320 k-points) on 16 vCPUs (AMD EPYC), summing to 13 min.", "BoltzTraP2, band interpolation and Boltzmann transport (60 atoms, 8 bands, 377 irreducible k-points): 4 s on 4 vCPUs (AMD EPYC).", "Together these used 3.4 vCPU-hours."]}}